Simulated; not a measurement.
{"formula": "ScHf5Zr2", "space_group": "Fmm2", "property": "Bader charges", "method": {"name": "r²SCAN, with Bader's analysis of the density", "program": "our DFT code", "known_error": "In our tests on over 100 crystals, our DFT code's and VASP's mean charges of an element differed by 0.01 e in the median, and by about 0.3 e at most, in perchlorates, where our DFT code's match a calculation with all the electrons."}, "notes": ["Sites are numbered by element in the order of the structure's list, and are given only where an element's atoms differ by 0.05 e or more.", "A Bader charge is not an oxidation state: in a salt it's usually smaller, and in an alloy it also counts how the atoms share the space.", "Our own script averages the atoms' charges, and gives any maximum of the density on a bond between two like atoms of a non-metal or metalloid to those atoms.", "Electrons between the atoms, as in an electride, count as an atom's unless the density has a maximum there.", "The values leave out spin–orbit coupling."], "values": {"mean_charges_e": {"Sc": 1.23, "Hf": -0.38, "Zr": 0.34}, "charges_of_unlike_sites_e": {"Hf1": -0.2, "Hf2": -0.44, "Hf3": -0.41}, "mean_basin_volumes_Å3": {"Sc": 12.9, "Hf": 25.5, "Zr": 21.0}}, "structure": {"cell": {"a": 6.444, "b": 10.121, "c": 11.173}, "sites": [["Sc", "4a", 0, 0, 0], ["Hf", "4a", 0, 0, 0.4998], ["Hf", "8b", 0.25, 0.25, 0.0839], ["Hf", "8d", 0.2493, 0, 0.2488], ["Zr", "8c", 0, 0.25, 0.3317]], "relaxed_in": "r²SCAN", "starting_structure": "a calculated one from the Alexandria database"}, "ground_state": {"method": "r²SCAN", "program": "our DFT code", "energy_above_hull_meV_per_atom": 18, "magnetic_order": "none"}, "run_times": {"this_property": ["Our DFT code, r²SCAN single point with Bader charges (8 atoms, 500 k-points): 2.0 min on 4 vCPUs (Intel Xeon)."]}}